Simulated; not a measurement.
{"formula": "BiSn4TeSe2", "space_group": "P2/m", "property": "Mössbauer parameters", "of": {"nucleus": "119Sn"}, "method": {"name": "r²SCAN+rVV10", "program": "dft", "known_error": "In our tests its isomer shifts missed 27 measured ones by 0.12 mm/s on average, and its splittings were typically a quarter off, and too large for tin(II)."}, "notes": ["The parameters are for atoms at rest. Velocities are for the γ ray of 23.87 keV. The splitting has the sign of eQVzz, for the excited level's tabulated quadrupole moment Q of −132 mb (Stone, IAEA, INDC(NDS)-0833, 2021). A site's number counts its element's sites in the structure's order.", "The isomer shift is against CaSnO₃ or SnO₂, from the density at the nucleus by a straight line that is fitted to the measured shifts of 27 sites. How well it ranks similar crystals hasn't been tested.", "Spin–orbit coupling is left out, which can move the gradients at and beside Bi, Sn and Te. In our tests it moved some heavy elements' by next to nothing, and Bi's in Bi₂Se₃ by over half."], "structure": {"cell": {"a": 7.467, "b": 4.322, "c": 7.547, "beta": 109.17}, "sites": [["Bi", "1a", 0, 0, 0], ["Sn", "2m", 0.2653, 0, 0.7567], ["Sn", "2n", 0.2611, 0.5, 0.2504], ["Te", "1f", 0, 0.5, 0.5], ["Se", "1e", 0.5, 0.5, 0], ["Se", "1g", 0.5, 0, 0.5]], "relaxed_in": "r²SCAN+rVV10", "starting_structure": "a calculated one from the Alexandria database"}, "values": {"sites": {"Sn1": {"isomer_shift_mm_per_s": 3.35, "quadrupole_splitting_mm_per_s": 0.69, "Vzz_1e21_V_per_m2": -8.36, "asymmetry": 0.01, "Vzz_axis": "along its bonds to Bi and Se"}, "Sn2": {"isomer_shift_mm_per_s": 3.18, "quadrupole_splitting_mm_per_s": -0.6, "Vzz_1e21_V_per_m2": 7.26, "asymmetry": 0.13, "Vzz_axis": "along its bonds to Se and Te"}}, "mean_isomer_shift_mm_per_s": 3.26}, "ground_state": {"method": "r²SCAN+rVV10", "program": "dft", "energy_above_hull_meV_per_atom": 95, "magnetic_order": "none"}, "notes_on_the_results": {"notes": ["By Löwdin's projections, Sn1's valence shell holds 1.82 s and 1.94 p electrons, of which the p orbital along the axis of Vzz holds 0.70 electrons, and the two across it 0.62 each on average; Sn2's valence shell holds 1.78 s and 2.00 p electrons, of which the p orbital along the axis of Vzz holds 0.62 electrons, and the two across it 0.69 each on average. These counts move charge from anions to cations, so they compare only between sites with like neighbours, and to about 0.03 electron. In our tests an imbalance of under 0.2 electron followed the gradient poorly. In a few test crystals an s electron was worth about +3.6 mm/s of shift, and a p electron −0.4."]}, "run_times": {"this_property": ["r²SCAN+rVV10 single point with electric field gradients, 2 runs (8 atoms): 18 s (864 k-points) and 38 s (1,760 k-points) on 16 vCPUs (AMD EPYC).", "r²SCAN+rVV10 single point (8 atoms, 384 k-points): 22 s on 16 vCPUs (AMD EPYC).", "Together these used 21 vCPU-minutes."]}}